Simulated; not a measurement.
{"formula": "LiInTe2", "space_group": "I-42d", "property": "orbital make-up of the electronic states", "method": {"name": "r²SCAN+rVV10, with Löwdin's projections of the states", "program": "our DFT code", "known_error": "In our tests on 61 crystals, our DFT code and VASP agreed within 0.05 eV on a centre and 1 point on a share nine times in ten, but another choice of orbitals often changes a share by 10 to 60% of itself, and typically moves a centre by 0.1 eV, or by 0.3 for an early metal's d and 0.7 for a metal's p."}, "notes": ["Our DFT code projects the states on free atoms' orbitals, made orthogonal by Löwdin's method, and our own script averages over energy, so counts and shares are approximate.", "A shell's centre is the mean energy of the middle 80% of its filled states, over all its element's atoms, and its marks are the means around their 10% and 90% points. Its count includes its share of the bonds, so a formally empty shell has one too.", "Energies are from the valence-band top, and states are counted down to −17 eV. A shell may have gaps between its marks, so its centre is a mean and needn't be a level. Weight in a distant band can pull a mark far out, and the centre too.", "The shares of the highest filled and the lowest empty state are means over any states that are degenerate with them. Those within 0.3 eV can differ, since a flatter band nearby can outweigh that state.", "The rest of the states lies in shells that aren't named, such as most elements' outer s, or in no orbital, as between the atoms. Most metals' empty p shells aren't projected on, so their neighbours' counts and shares take in part of that weight.", "These states are calculated without spin–orbit coupling, which would split In 5p and Te 5p.", "The remaining notes are on the crystal's structure and ground state.", "The gap in r²SCAN+rVV10 is typically 20 to 30% too narrow, by our tests.", "With spin–orbit coupling a gap in r²SCAN+rVV10 is usually too narrow, so it needn't be nearer the real one than the gap without."], "structure": {"cell": {"a": 6.441, "c": 12.598}, "sites": [["Li", "4a", 0, 0, 0], ["In", "4b", 0, 0, 0.5], ["Te", "8d", 0.2422, 0.25, 0.125]], "relaxed_in": "r²SCAN+rVV10", "starting_structure": "a calculated one from the Materials Project"}, "values": {"filled_shells": {"In 5s": {"electrons_per_atom": 1.1, "centre_eV": -5.6, "lower_mark_eV": -10.7, "upper_mark_eV": -4.0}, "In 5p": {"electrons_per_atom": 1.7, "centre_eV": null, "lower_mark_eV": null, "upper_mark_eV": -1.3}, "Te 5s": {"electrons_per_atom": 1.7, "centre_eV": -10.31, "lower_mark_eV": -10.9, "upper_mark_eV": -8.1}, "Te 5p": {"electrons_per_atom": 4.6, "centre_eV": -1.62, "lower_mark_eV": -3.9, "upper_mark_eV": -0.5}}, "shares_within_0.3_eV_of_the_valence_band_top_percent": {"Te 5p": 96, "In 5p": 2, "the rest": 2}, "shares_within_0.3_eV_of_the_conduction_band_bottom_percent": {"Te 5p": 40, "In 5s": 36, "Te 5s": 9, "In 5p": 6, "the rest": 9}, "shares_of_the_highest_filled_state_percent": {"Te 5p": 98, "In 5p": 1, "the rest": 2}, "shares_of_the_lowest_empty_state_percent": {"In 5s": 31, "Te 5p": 30, "Te 5s": 20, "the rest": 19}}, "ground_state": {"method": "r²SCAN+rVV10", "program": "our DFT code", "energy_above_hull_meV_per_atom": 0, "magnetic_order": "none"}, "notes_on_the_results": {"notes": ["Part of In 5p lies far down, among the s bands, which pull its lower mark down to −10.3 eV, and can pull its centre too, which comes out at −3.91 eV, so neither is given as a value."]}, "run_times": {"this_property": ["Our DFT code, r²SCAN+rVV10 single point with density of states (8 atoms, 5×5×5 k-mesh, 10×10×10 k-mesh for the density of states): 27 s on 16 vCPUs (AMD EPYC)."]}}